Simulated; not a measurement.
{"material": "amorphous SiO₂/largely crystalline HfO₂ with an oxide layer of B", "family": "dipole layers between amorphous silica and largely crystalline hafnia", "design": {"dopant": "B", "codopant": null, "share": 50}, "added_cations_1e14_per_cm2": {"B": 7.26}, "method": "Learned potentials made this structure. NEP89 quenched the two films, and PET-MAD relaxed them, and then, with every mass set to 25 u, melted the middle of the stack at 5000 K, held it at 3200 K for 4.5 ps, cooled it to 1400 K in 9 ps and then to 100 K, and relaxed it. r²SCAN at 500 eV (PAW, Γ point, dipole correction) then relaxed it for up to 12 steps, towards 0.12 eV/Å. Atoms tagged 0 stayed where the potentials put them, and those tagged 2 moved as one body. A threshold shift is the vacuum step of a blank, which is the same stack with a layer of HfO₂, less this stack's.", "check_against_measurements": "This method missed its check: for six elements, differences between mean shifts were 0.32 V off, where 0.25 was allowed and predicting no change gives 0.44. That supports a large change's direction, and not its size. The other quantities are unchecked. No measured shift was compared for B.", "limits": "There is no silicon channel, gate metal or fixed charge, and the layer was put at the interface by hand. The potentials have no explicit long-range electrostatics. PET-MAD's energies favour large dipoles more than r²SCAN's do, so it probably exaggerates differences between layers. The slab's free faces can set its gap.", "note": "This is one small glass. Its step scatters by about 0.8 V from glass to glass, so only the mean of many is a prediction. A state's shares are as the DFT code divides it among the atoms, and another division would give other shares.", "caution": "Some of these results are doubtful; see the notes after them.", "zero_of_the_shifts": "The blank only adds HfO₂ to HfO₂, which should shift nothing, yet its vacuum step lies 0.26 ± 0.05 V from that of the stack with no layer, for an unknown cause. So the zero of these shifts is unsure by about that much, and those from the blank were mostly more negative than the measured ones. This layer's mean shift is negative from the blank and positive from the stack with no layer, so the calculation doesn't show which way it moves a threshold.", "threshold_shift_of_all_cells_V": {"mean": -0.07, "standard_error": 0.08, "cells": 127, "mean_from_the_stack_with_no_layer": 0.189}, "r2SCAN": {"vacuum_step_hafnia_less_silica_eV": -1.813, "slab_gap_eV": 4.156, "highest_filled_state_shares": {"Si": 0.0, "O": 0.93, "Hf": 0.04, "B": 0.02}, "lowest_empty_state_shares": {"Si": 0.0, "O": 0.41, "Hf": 0.59, "B": 0.0}, "threshold_shift_V": -0.104, "largest_force_left_eV_per_angstrom": 0.311, "dopants": {"B": {"effective_coordination_number": 2.95, "oxygen_bond_angstrom": 1.371, "share_of_its_oxygens_on_Si": 0.27, "share_of_its_oxygens_on_Hf": 0.64}}, "Si_O_Si_bridges": 45, "oxygens_on_one_Si": 6, "O_O_bonds": 0}, "structure_from_the_learned_potentials": {"cell_angstrom": [10.5, 10.5, 29.0], "elements": "Si Si O O Si O Si O O O O O Si O O O Si O O O O Si O O Si O O O O O Si O O O O O O Si O O Si O O O Si O O O O O O Si O Si O O O Si O Si Si O Si Si Si Si Si O Si O Si O O O O Hf O Hf O O Hf O O Hf Hf Hf O Hf Hf O Hf O O O O O O O O Hf Hf O O O Hf Hf O Hf O O O O O Hf O O Hf Hf O O O Hf O O O O O Hf O O O Hf Hf O O O O Hf Hf Hf O O O O O B O O O B B O O O B O O B O O B O B B", "tags": "11101100101010010100111100111001100011101110011100100000011110100000011022212222111112112111122221212221221222112112221111211121112221221121212111111111111111111111", "positions_angstrom": [[10.136, 7.422, 11.656], [8.458, 3.36, 12.519], [9.621, 7.654, 10.126], [8.092, 8.083, 7.905], [0.272, 3.081, 9.154], [8.895, 2.51, 15.354], [3.524, 4.917, 7.93], [3.116, 3.634, 6.986], [1.806, 9.582, 10.518], [4.098, 6.416, 5.438], [4.36, 3.297, 11.553], [0.769, 2.7, 6.009], [1.369, 9.951, 12.064], [2.774, 8.664, 6.408], [2.64, 6.227, 7.571], [7.625, 1.336, 9.841], [5.498, 5.743, 6.071], [0.486, 4.631, 9.695], [1.29, 6.825, 5.483], [4.812, 10.078, 6.002], [4.266, 8.699, 10.663], [4.499, 4.697, 10.719], [8.738, 7.414, 12.536], [3.43, 0.854, 10.76], [6.309, 0.128, 6.197], [5.06, 5.32, 7.577], [5.978, 8.048, 12.626], [4.355, 6.087, 11.533], [3.419, 4.656, 9.513], [6.863, 2.955, 7.64], [2.055, 2.389, 6.966], [5.176, 2.09, 9.364], [3.504, 7.9, 13.127], [10.346, 6.828, 7.824], [1.585, 2.335, 8.524], [8.13, 5.674, 8.918], [1.702, 2.648, 15.286], [7.331, 0.744, 11.332], [5.761, 0.952, 11.685], [6.619, 6.899, 6.015], [0.525, 2.488, 11.866], [10.291, 2.241, 10.427], [7.049, 6.974, 10.709], [3.594, 10.123, 8.438], [2.75, 7.057, 6.178], [8.211, 4.452, 11.323], [5.982, 4.66, 10.097], [7.708, 9.661, 11.473], [6.418, 1.572, 5.437], [9.166, 7.465, 5.583], [8.057, 1.801, 12.301], [3.431, 10.082, 6.831], [10.021, 4.987, 6.072], [7.791, 7.989, 6.297], [2.642, 0.963, 6.467], [6.151, 4.342, 5.463], [6.517, 0.387, 7.782], [4.544, 7.653, 11.92], [0.367, 8.704, 12.323], [3.32, 9.895, 10.028], [4.676, 1.847, 10.888], [9.66, 3.036, 7.993], [7.363, 5.42, 10.314], [9.029, 7.041, 8.744], [10.364, 6.546, 6.213], [6.956, 3.012, 6.007], [6.589, 1.735, 8.667], [8.534, 3.008, 5.61], [9.867, 3.431, 6.418], [1.175, 6.482, 18.246], [7.409, 8.083, 11.86], [7.341, 9.453, 5.744], [5.92, 7.368, 23.556], [8.312, 9.117, 21.549], [3.112, 0.368, 23.504], [8.687, 1.997, 19.24], [5.591, 2.118, 21.745], [9.729, 0.364, 22.034], [5.919, 0.368, 23.557], [3.063, 9.119, 21.547], [0.235, 4.734, 18.347], [1.781, 0.297, 19.419], [7.052, 0.636, 19.443], [5.486, 2.024, 18.936], [2.251, 2.248, 19.638], [7.064, 9.117, 23.134], [4.835, 8.787, 19.157], [7.163, 0.051, 16.933], [4.478, 7.368, 22.03], [3.536, 6.661, 18.095], [3.512, 10.218, 18.39], [2.864, 4.507, 16.342], [6.705, 7.168, 19.87], [5.591, 5.617, 21.744], [3.062, 2.119, 21.547], [0.67, 0.365, 23.56], [3.062, 5.621, 21.548], [2.016, 4.183, 19.069], [8.36, 3.869, 23.508], [7.565, 5.326, 19.579], [1.816, 5.615, 23.135], [5.92, 3.869, 23.558], [0.34, 9.116, 21.747], [1.043, 0.267, 16.687], [7.065, 5.617, 23.135], [1.815, 2.116, 23.135], [8.963, 6.017, 18.192], [7.064, 2.117, 23.135], [0.67, 3.866, 23.563], [3.111, 3.868, 23.503], [7.194, 4.08, 16.031], [7.17, 8.82, 17.944], [8.312, 2.119, 21.55], [5.54, 7.417, 17.88], [0.825, 0.971, 12.297], [3.112, 7.368, 23.506], [9.728, 7.366, 22.035], [4.479, 3.869, 22.03], [4.403, 0.604, 19.995], [0.474, 4.208, 16.435], [0.144, 2.472, 18.326], [3.866, 4.595, 18.051], [0.34, 5.616, 21.748], [5.838, 5.489, 18.239], [9.432, 3.996, 19.855], [2.17, 8.632, 18.061], [0.339, 2.116, 21.75], [6.892, 9.146, 19.927], [4.316, 3.531, 19.829], [5.256, 3.284, 17.209], [0.672, 7.366, 23.56], [1.817, 9.114, 23.134], [9.728, 3.865, 22.036], [9.802, 8.285, 17.763], [8.361, 7.368, 23.509], [8.361, 0.366, 23.507], [9.671, 0.377, 19.938], [0.227, 9.964, 18.276], [4.479, 0.369, 22.032], [0.095, 1.976, 16.302], [5.59, 9.119, 21.744], [7.004, 3.392, 19.559], [8.312, 5.62, 21.55], [4.384, 9.647, 14.534], [9.507, 7.461, 19.967], [0.869, 4.865, 11.006], [10.017, 3.226, 12.883], [5.263, 8.027, 16.031], [1.528, 3.793, 11.634], [2.259, 7.267, 18.128], [3.457, 9.166, 13.673], [7.734, 3.965, 13.82], [9.102, 0.575, 17.449], [3.343, 1.883, 18.096], [6.56, 3.24, 16.86], [6.648, 9.798, 15.204], [0.543, 6.045, 11.661], [8.016, 3.496, 15.068], [5.246, 0.389, 17.454], [7.226, 2.159, 17.438], [9.489, 7.309, 18.627], [2.502, 10.0, 13.22], [5.453, 9.108, 15.206], [1.775, 3.831, 15.927]]}, "structure_after_r2SCAN": {"cell_angstrom": [10.5, 10.5, 29.0], "elements": "Si Si O O Si O Si O O O O O Si O O O Si O O O O Si O O Si O O O O O Si O O O O O O Si O O Si O O O Si O O O O O O Si O Si O O O Si O Si Si O Si Si Si Si Si O Si O Si O O O O Hf O Hf O O Hf O O Hf Hf Hf O Hf Hf O Hf O O O O O O O O Hf Hf O O O Hf Hf O Hf O O O O O Hf O O Hf Hf O O O Hf O O O O O Hf O O O Hf Hf O O O O Hf Hf Hf O O O O O B O O O B B O O O B O O B O O B O B B", "tags": "11101100101010010100111100111001100011101110011100100000011110100000011022212222111112112111122221212221221222112112221111211121112221221121212111111111111111111111", "positions_angstrom": [[10.048, 7.436, 11.668], [8.264, 3.363, 12.628], [9.579, 7.671, 10.128], [8.092, 8.083, 7.905], [0.268, 3.082, 9.165], [8.232, 2.486, 15.683], [3.524, 4.917, 7.93], [3.116, 3.634, 6.986], [1.695, 9.652, 10.466], [4.098, 6.416, 5.438], [4.325, 3.307, 11.537], [0.769, 2.7, 6.009], [1.252, 9.992, 12.016], [2.774, 8.664, 6.408], [2.64, 6.227, 7.571], [7.597, 1.339, 9.863], [5.498, 5.743, 6.071], [0.476, 4.632, 9.723], [1.29, 6.825, 5.483], [4.812, 10.078, 6.002], [4.14, 8.716, 10.685], [4.457, 4.713, 10.712], [8.646, 7.432, 12.54], [3.349, 0.894, 10.72], [6.309, 0.128, 6.197], [5.06, 5.32, 7.577], [5.887, 8.049, 12.609], [4.274, 6.097, 11.529], [3.382, 4.646, 9.506], [6.863, 2.955, 7.64], [2.055, 2.389, 6.966], [5.164, 2.096, 9.346], [3.411, 7.889, 13.149], [10.346, 6.828, 7.824], [1.585, 2.335, 8.524], [8.13, 5.674, 8.918], [0.97, 2.902, 15.784], [7.25, 0.742, 11.339], [5.674, 0.932, 11.651], [6.619, 6.899, 6.015], [0.354, 2.517, 11.931], [10.215, 2.286, 10.444], [6.998, 6.987, 10.685], [3.594, 10.123, 8.438], [2.75, 7.057, 6.178], [8.076, 4.475, 11.423], [5.932, 4.692, 10.07], [7.631, 9.662, 11.478], [6.418, 1.572, 5.437], [9.166, 7.465, 5.583], [7.93, 1.794, 12.346], [3.431, 10.082, 6.831], [10.021, 4.987, 6.072], [7.791, 7.989, 6.297], [2.642, 0.963, 6.467], [6.151, 4.342, 5.463], [6.517, 0.387, 7.782], [4.44, 7.664, 11.929], [0.277, 8.732, 12.303], [3.234, 9.924, 10.016], [4.616, 1.859, 10.854], [9.66, 3.036, 7.993], [7.322, 5.428, 10.31], [9.029, 7.041, 8.744], [10.364, 6.546, 6.213], [6.956, 3.012, 6.007], [6.589, 1.735, 8.667], [8.534, 3.008, 5.61], [9.867, 3.431, 6.418], [0.396, 6.792, 18.703], [7.318, 8.088, 11.848], [7.341, 9.453, 5.744], [5.058, 7.686, 24.113], [7.451, 9.435, 22.106], [2.251, 0.685, 24.061], [7.932, 2.342, 19.775], [4.729, 2.436, 22.302], [8.868, 0.682, 22.592], [5.058, 0.686, 24.114], [2.201, 9.437, 22.104], [-0.535, 5.045, 18.823], [1.053, 0.66, 19.976], [6.306, 0.971, 19.934], [4.76, 2.363, 19.424], [1.533, 2.609, 20.157], [6.202, 9.435, 23.691], [4.006, 9.119, 19.661], [6.464, 0.332, 17.474], [3.616, 7.686, 22.587], [2.765, 6.944, 18.583], [2.73, 10.577, 18.874], [2.084, 4.81, 16.82], [5.885, 7.508, 20.397], [4.729, 5.935, 22.301], [2.2, 2.437, 22.104], [-0.191, 0.682, 24.117], [2.2, 5.939, 22.105], [1.251, 4.508, 19.525], [7.499, 4.187, 24.066], [6.827, 5.687, 20.105], [0.954, 5.933, 23.692], [5.058, 4.187, 24.115], [-0.521, 9.434, 22.304], [0.413, 0.588, 17.335], [6.203, 5.935, 23.692], [0.954, 2.433, 23.692], [8.17, 6.317, 18.624], [6.203, 2.435, 23.692], [-0.192, 4.184, 24.12], [2.249, 4.185, 24.06], [6.236, 3.824, 15.913], [6.369, 9.14, 18.526], [7.45, 2.437, 22.107], [4.763, 7.704, 18.427], [0.688, 0.992, 12.318], [2.25, 7.686, 24.063], [8.866, 7.683, 22.592], [3.617, 4.187, 22.588], [3.649, 0.949, 20.514], [-0.295, 4.443, 16.922], [-0.668, 2.808, 18.835], [3.122, 4.865, 18.493], [-0.522, 5.934, 22.305], [5.09, 5.784, 18.75], [8.671, 4.345, 20.393], [1.422, 8.937, 18.635], [-0.522, 2.434, 22.307], [5.966, 9.514, 20.464], [3.52, 3.835, 20.341], [4.563, 3.603, 17.639], [-0.19, 7.683, 24.116], [0.955, 9.432, 23.691], [8.866, 4.183, 22.593], [9.026, 8.624, 18.423], [7.499, 7.686, 24.066], [7.5, 0.684, 24.064], [8.902, 0.724, 20.5], [-0.511, 10.291, 18.889], [3.618, 0.687, 22.589], [-0.628, 2.21, 16.813], [4.729, 9.436, 22.301], [6.252, 3.726, 20.062], [7.45, 5.938, 22.107], [4.018, 9.597, 14.72], [8.643, 7.556, 20.518], [0.776, 4.872, 11.055], [9.831, 3.218, 12.979], [4.633, 8.217, 16.545], [1.375, 3.805, 11.739], [1.495, 7.567, 18.637], [3.277, 9.142, 13.699], [7.409, 3.871, 13.902], [8.404, 0.847, 17.99], [2.618, 2.25, 18.595], [5.788, 3.368, 17.099], [6.08, 9.967, 15.779], [0.433, 6.054, 11.694], [7.334, 3.367, 15.176], [4.524, 0.71, 17.962], [6.54, 2.488, 17.888], [8.684, 7.57, 19.166], [2.42, 10.01, 13.128], [4.934, 9.214, 15.653], [1.016, 4.093, 16.409]]}, "notes_on_the_results": {"known_limit": "The melt's height was fixed by an assumed volume for each oxide, mostly near its crystal's, so the added thickness largely repeats that input, and says little about which volumes suit a glass. Also, the blank's own HfO₂ opens about two Si–O–Si bridges a cell, and leaves about four more oxygens on one Si, so a gain in bridges against the blank needn't mean that a layer makes any. "}, "run_times": ["melt and quench of 2 cells with the learned potential PET-MAD, 64 runs (164 atoms): 2,351 to 4,803 s each on 4 vCPUs (AMD EPYC, Intel Xeon).", "r²SCAN relaxation, 128 runs (164 atoms): 96 to 655 s each on 16 vCPUs (AMD EPYC, Intel Xeon).", "HSE06 single point, 4 runs (164 atoms): 414 to 902 s each on 16 vCPUs (AMD EPYC, Intel Xeon)."]}